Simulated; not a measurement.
{"formula": "ClF3", "space_group": "Pnma", "property": "electric field gradients and quadrupole couplings", "method": {"name": "r²SCAN+rVV10", "program": "dft", "known_error": "In our tests on 74 crystals, 83 quadrupole couplings of various elements lay typically 10% from the measured ones, and within 25% four times in five, though small ones can be far off."}, "notes": ["The gradients are for atoms at rest. Vzz is the tensor's principal value of largest size. A coupling is the size of eQVzz/h, for the isotope's tabulated quadrupole moment Q (Stone, IAEA, INDC(NDS)-0833, 2021). A site's number counts its element's sites in the structure's order.", "The remaining notes are on the crystal's structure and ground state.", "In a crystal of molecules, the gap in r²SCAN+rVV10 was typically 35 to 45% narrower than by G₀W₀ in our tests."], "values": {"sites": {"Cl": {"Vzz_1e21_V_per_m2": -73.9, "asymmetry": 0.07, "Vzz_axis": "at 90° to its shortest bond (to F)", "isotope": "35Cl", "quadrupole_coupling_size_MHz": 146, "highest_NQR_line_MHz": 73.1}, "F1": {"Vzz_1e21_V_per_m2": 41.0, "asymmetry": 0.04}, "F2": {"Vzz_1e21_V_per_m2": 26.2, "asymmetry": 0.15}}}, "structure": {"cell": {"a": 8.472, "b": 6.02, "c": 4.336}, "sites": [["Cl", "4c", 0.16, 0.25, 0.1109], ["F", "4c", 0.0432, 0.25, 0.4044], ["F", "8d", 0.1525, 0.5376, 0.1283]], "relaxed_in": "r²SCAN+rVV10", "starting_structure": "a calculated one from the Materials Project"}, "ground_state": {"method": "r²SCAN+rVV10", "program": "dft", "energy_above_hull_meV_per_atom": 0, "magnetic_order": "none"}, "notes_on_the_results": {"notes": ["Among the atoms of Cl, Vzz lies along 2 different directions.", "By Löwdin's projections, Cl's p orbital along the axis of Vzz holds 1.98 electrons, and the two across it 0.91 each on average. These counts move charge from anions to cations, so they compare only between sites with like neighbours, and to about 0.03 electron. In our tests such counts followed large changes of a gradient, but not always those of about 10%."]}, "run_times": {"this_property": ["r²SCAN+rVV10 single point with electric field gradients (16 atoms, 180 k-points): 18 s on 4 vCPUs (AMD EPYC).", "r²SCAN+rVV10 single point (16 atoms, 180 k-points): 24 s on 4 vCPUs (AMD EPYC).", "Together these used 2.8 vCPU-minutes."]}}